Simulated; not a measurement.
{"formula": "Y5Ir2In4", "space_group": "Pbam", "property": "plasma frequency and Fermi velocity", "method": {"name": "r²SCAN", "program": "The DFT code and BoltzTraP2 26.3.1", "known_error": "In our tests on 28 metals, its plasma frequencies missed the measured ones by 13% in the median and were mostly too high, most of all in the magnets Fe and FeSn, at 1.7 and 2.6 times the measured."}, "notes": ["BoltzTraP2 interpolated the bands from 1260 irreducible k-points. The sums over the Fermi surface are at 300 K, without spin–orbit coupling. The plasma frequency is Drude's, unscreened. All electrons are taken to have one mean free path λ, which isn't calculated. Correlations that make electrons heavier are left out."], "values": {"plasma_frequency_eV": 2.88, "rms_fermi_velocity_1e5_m_per_s": 3.73, "resistivity_times_mean_free_path_1e-16_ohm_m2": 24.6, "lowest_plasma_frequency_eV": 2.0, "highest_plasma_frequency_eV": 4.06, "resistivity_times_mean_free_path_along_best_axis_1e-16_ohm_m2": 14.8, "resistivity_times_mean_free_path_along_worst_axis_1e-16_ohm_m2": 37.4}, "structure": {"cell": {"a": 8.046, "b": 18.148, "c": 3.638}, "sites": [["Y", "2a", 0, 0, 0], ["Y", "4g", 0.1132, 0.4117, 0], ["Y", "4g", 0.2398, 0.2219, 0], ["Ir", "4h", 0.0129, 0.3041, 0.5], ["In", "4h", 0.0728, 0.8505, 0.5], ["In", "4h", 0.2093, 0.5687, 0.5]], "relaxed_in": "r²SCAN", "starting_structure": "a calculated one from the Materials Cloud three-dimensional crystals database, as copied in the data set Massive Atomic Diversity"}, "ground_state": {"method": "r²SCAN", "program": "dft", "energy_above_hull_meV_per_atom": 0, "magnetic_order": "none"}, "notes_on_the_results": {"notes": ["The plasma frequency is 4.06 eV along c, 2.12 along a and 2.00 along b, with a root mean square of 2.88.", "The resistivity times λ is 14.8 × 10⁻¹⁶ Ω m² along c, 36.6 along b and 37.4 along a, with a harmonic mean of 24.6."]}, "run_times": {"this_property": ["r²SCAN single point with band energies, 10 runs (22 atoms, 96 k-points): from 25 s (bands at 40 k-points) to 1.7 min (bands at 630 k-points) on 16 vCPUs (AMD EPYC), summing to 11 min.", "BoltzTraP2, band interpolation and Boltzmann transport, 5 runs (22 atoms): from 3 s (12 bands, 40 irreducible k-points) to 13 s (13 bands, 1,260 irreducible k-points) on 4 vCPUs (AMD EPYC), summing to 28 s.", "Together these used 2.9 vCPU-hours."]}}